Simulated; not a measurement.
{"material": "amorphous SiO₂/largely crystalline HfO₂ with an oxide layer of 50% Sm and 50% Sr", "family": "dipole layers between amorphous silica and largely crystalline hafnia", "design": {"dopant": "Sm", "codopant": "Sr", "share": 50}, "added_cations_1e14_per_cm2": {"Sm": 3.63, "Sr": 3.63}, "method": "Learned potentials made this structure. NEP89 quenched the two films, and PET-MAD relaxed them, and then, with every mass set to 25 u, melted the middle of the stack at 5000 K, held it at 3200 K for 4.5 ps, cooled it to 1400 K in 9 ps and then to 100 K, and relaxed it. r²SCAN in our DFT code at 500 eV (PAW, Γ point, dipole correction) then relaxed it for up to 12 steps, towards 0.12 eV/Å. Atoms tagged 0 stayed where the potentials put them, and those tagged 2 moved as one body. The undoped stacks' and crystalline oxides' values were calculated beforehand in our DFT code, with the same PAW files. A threshold shift is the vacuum step of a blank, which is the same stack with a layer of HfO₂, less this stack's. The learned potential is poor for open 4f shells, so it melted Y in place of Sm, and only the DFT relaxation tells the two apart. There Sm is trivalent, with its 4f electrons held in the core, so their levels are left out of the gap.", "check_against_measurements": "This method missed its check: for six elements, differences between mean shifts were 0.32 V off, where 0.25 was allowed and predicting no change gives 0.44. That supports a large change's direction, and not its size. The other quantities are unchecked. No measured shift was compared for Sm. Measured with Sr alone, in other stacks: the most negative of five caps of unknown dose (Kirsch et al., Applied Physics Letters, 2008), whose shifts were 0.25 to 0.6 V in size (Sivasubramani et al., VLSI Symposium 2007).", "limits": "There is no silicon channel, gate metal or fixed charge, and the layer was put at the interface by hand. The potentials have no explicit long-range electrostatics. PET-MAD's energies favour large dipoles more than r²SCAN's do, so it probably exaggerates differences between layers. The slab's free faces can set its gap. The melt's height is fixed by an assumed volume for each oxide, which the added thickness mostly repeats.", "note": "This is one small glass. Its step scatters from glass to glass by 0.6 to 1.2 V, depending on the layer, so only the mean of many is a prediction. A state's shares are as our DFT code divides it among the atoms, and another division would give other shares.", "caution": "Some of these results are doubtful; see the notes after them.", "zero_of_the_shifts": "The blank only adds HfO₂ to HfO₂, which should shift nothing, yet its vacuum step lies 0.26 ± 0.05 V from that of the stack with no layer, for an unknown cause. So the zero of these shifts is unsure by about that much, and those from the blank were mostly more negative than the measured ones.", "threshold_shift_of_all_cells_V": {"mean": -0.923, "standard_error": 0.067, "cells": 128, "mean_from_the_stack_with_no_layer": -0.659}, "r2SCAN": {"vacuum_step_hafnia_less_silica_eV": -1.659, "slab_gap_eV": 3.759, "highest_filled_state_shares": {"Si": 0.04, "O": 0.94, "Hf": 0.0, "Sm": 0.0, "Sr": 0.02}, "lowest_empty_state_shares": {"Si": 0.0, "O": 0.39, "Hf": 0.61, "Sm": 0.0, "Sr": 0.0}, "threshold_shift_V": -0.483, "largest_force_left_eV_per_angstrom": 0.076, "dopants": {"Sm": {"effective_coordination_number": 5.47, "oxygen_bond_angstrom": 2.327, "share_of_its_oxygens_on_Si": 0.39, "share_of_its_oxygens_on_Hf": 0.7}, "Sr": {"effective_coordination_number": 4.47, "oxygen_bond_angstrom": 2.516, "share_of_its_oxygens_on_Si": 0.65, "share_of_its_oxygens_on_Hf": 0.35}}, "Si_O_Si_bridges": 40, "oxygens_on_one_Si": 16, "O_O_bonds": 0}, "structure_from_the_learned_potentials": {"cell_angstrom": [10.5, 10.5, 29.0], "elements": "Si Si O O O Si O Si Si O O Si O O Si O O O O O O Si O O Si Si Si Si O O O Si O O O O Si O Si O O O O O Si O O O Si O O Si O Si O O Si O O O Si O Si O O O O O Si O Si O Hf O Hf O O O O O O O O O Hf Hf Hf Hf O O O O O O O Hf Hf Hf O O O O O Hf Hf O O O O Hf O Hf O O O Hf O Hf Hf O Hf O O Hf O O O O Hf Hf Hf O Hf O O O O O Hf O Hf O O O Sm Sr O Sr O O Sm Sm O O O O O Sr Sr O O Sm", "tags": "110100111011100001001011010000100110001000000011011111000101111100111011111111111121212121222112112221222221222212122122121212212121112121111222111111111111111111", "positions_angstrom": [[6.18, 7.447, 15.189], [5.788, 7.572, 9.366], [6.332, 1.3, 5.039], [3.689, 4.168, 11.546], [5.314, 8.679, 8.246], [4.929, 1.329, 5.893], [4.36, 1.645, 11.722], [7.573, 3.944, 10.376], [1.228, 6.452, 13.707], [9.841, 3.925, 6.766], [6.04, 3.341, 10.551], [8.92, 1.33, 11.426], [1.185, 3.302, 11.312], [1.359, 10.039, 5.286], [8.41, 9.022, 7.233], [3.289, 8.158, 5.466], [5.456, 6.79, 6.262], [7.706, 5.341, 11.056], [3.045, 9.826, 7.478], [9.927, 9.384, 6.804], [4.529, 6.653, 9.865], [8.284, 3.799, 7.228], [2.391, 1.482, 9.887], [9.964, 8.021, 15.699], [10.483, 0.13, 5.931], [9.338, 6.572, 15.42], [7.74, 1.018, 5.813], [6.879, 6.454, 6.957], [4.402, 2.863, 5.973], [0.426, 1.409, 6.801], [10.398, 1.051, 10.63], [3.821, 6.833, 6.245], [3.861, 0.31, 5.202], [5.491, 3.46, 13.248], [4.323, 0.722, 15.665], [8.003, 7.577, 6.628], [0.567, 2.962, 7.192], [3.082, 6.84, 7.723], [0.972, 2.185, 10.133], [7.867, 2.301, 6.8], [8.279, 9.181, 8.825], [9.19, 0.723, 5.06], [6.716, 6.516, 8.576], [3.444, 5.372, 5.618], [4.472, 10.071, 8.252], [1.948, 3.514, 6.618], [9.375, 0.958, 12.92], [4.313, 10.34, 9.829], [2.856, 9.693, 5.848], [6.035, 8.57, 16.363], [8.538, 2.85, 11.162], [3.469, 5.818, 8.918], [6.631, 8.322, 10.572], [3.248, 1.45, 16.58], [8.104, 3.951, 8.819], [0.556, 2.949, 8.81], [3.469, 4.04, 6.568], [1.456, 8.012, 13.418], [7.447, 10.14, 6.595], [5.013, 6.298, 15.447], [4.977, 3.167, 11.765], [2.558, 10.265, 11.909], [2.175, 4.616, 11.267], [9.683, 5.448, 16.471], [3.98, 4.497, 8.073], [5.157, 0.792, 7.426], [2.204, 5.394, 9.841], [7.791, 0.336, 10.788], [3.393, 0.666, 10.872], [7.414, 4.981, 6.532], [8.016, 9.266, 10.405], [9.159, 8.726, 11.408], [9.199, 3.853, 17.566], [0.646, 8.546, 18.329], [7.782, 1.372, 19.853], [2.383, 2.64, 20.265], [7.253, 10.237, 18.766], [2.41, 5.36, 20.075], [0.411, 2.77, 18.241], [2.136, 0.164, 19.818], [7.437, 4.884, 17.986], [9.508, 7.822, 20.275], [2.391, 9.563, 23.953], [5.81, 2.257, 20.071], [2.388, 2.879, 22.427], [0.662, 9.557, 16.112], [5.888, 8.128, 22.433], [9.176, 9.14, 18.613], [4.139, 6.724, 21.947], [3.857, 2.174, 18.034], [9.39, 9.559, 23.957], [7.638, 9.246, 22.14], [2.388, 1.503, 23.9], [9.865, 5.294, 19.271], [2.536, 8.501, 16.379], [4.141, 0.214, 23.524], [2.64, 9.144, 18.521], [3.16, 6.58, 16.565], [2.389, 6.753, 23.902], [0.639, 9.246, 22.137], [0.642, 6.725, 21.946], [7.667, 2.414, 18.197], [0.639, 3.996, 22.134], [5.889, 2.88, 22.427], [7.64, 0.212, 23.526], [2.387, 4.311, 23.954], [7.637, 6.726, 21.946], [1.675, 6.092, 17.782], [4.138, 1.475, 21.943], [7.639, 5.463, 23.526], [0.641, 1.474, 21.941], [9.389, 2.879, 22.427], [9.336, 2.645, 20.368], [5.89, 4.308, 23.956], [4.135, 7.566, 18.219], [4.139, 5.463, 23.528], [7.64, 1.475, 21.942], [5.973, 8.706, 18.379], [0.64, 5.462, 23.525], [9.39, 6.75, 23.9], [0.554, 1.542, 19.829], [4.139, 3.997, 22.139], [5.632, 5.055, 19.834], [9.389, 8.129, 22.431], [9.541, 0.175, 19.874], [4.142, 9.249, 22.136], [9.389, 1.499, 23.896], [4.117, 4.881, 17.53], [2.39, 8.129, 22.43], [3.917, 1.257, 19.864], [0.64, 0.214, 23.523], [2.486, 7.961, 20.229], [4.155, 6.352, 19.925], [4.478, 10.104, 18.851], [5.888, 9.557, 23.961], [5.91, 3.133, 16.301], [9.39, 4.309, 23.954], [9.554, 10.33, 17.009], [5.88, 3.704, 18.205], [0.971, 0.073, 14.477], [0.75, 6.656, 19.653], [5.89, 1.497, 23.894], [7.64, 3.997, 22.137], [5.886, 6.748, 23.902], [0.457, 9.761, 12.48], [3.762, 9.488, 14.054], [7.769, 7.74, 18.25], [7.408, 1.167, 16.049], [2.632, 2.806, 15.866], [2.224, 5.879, 14.886], [2.25, 3.966, 18.344], [7.815, 6.156, 19.754], [2.088, 0.399, 17.164], [5.908, 8.14, 13.773], [1.568, 5.551, 12.404], [7.71, 6.728, 15.093], [9.154, 2.792, 15.925], [0.351, 2.505, 14.4], [7.781, 6.975, 12.533], [10.1, 6.142, 13.983], [5.82, 7.801, 20.24], [4.538, 4.021, 15.062]]}, "structure_after_r2SCAN": {"cell_angstrom": [10.5, 10.5, 29.0], "elements": "Si Si O O O Si O Si Si O O Si O O Si O O O O O O Si O O Si Si Si Si O O O Si O O O O Si O Si O O O O O Si O O O Si O O Si O Si O O Si O O O Si O Si O O O O O Si O Si O Hf O Hf O O O O O O O O O Hf Hf Hf Hf O O O O O O O Hf Hf Hf O O O O O Hf Hf O O O O Hf O Hf O O O Hf O Hf Hf O Hf O O Hf O O O O Hf Hf Hf O Hf O O O O O Hf O Hf O O O Sm Sr O Sr O O Sm Sm O O O O O Sr Sr O O Sm", "tags": "110100111011100001001011010000100110001000000011011111000101111100111011111111111121212121222112112221222221222212122122121212212121112121111222111111111111111111", "positions_angstrom": [[6.182, 7.558, 15.213], [5.787, 7.572, 9.363], [6.332, 1.3, 5.039], [3.663, 4.167, 11.666], [5.314, 8.679, 8.246], [4.929, 1.329, 5.893], [4.416, 1.671, 11.708], [7.555, 3.982, 10.363], [1.229, 6.465, 13.74], [9.841, 3.925, 6.766], [5.998, 3.429, 10.502], [8.88, 1.359, 11.421], [1.16, 3.337, 11.322], [1.359, 10.039, 5.286], [8.41, 9.022, 7.233], [3.289, 8.158, 5.466], [5.456, 6.79, 6.262], [7.713, 5.38, 11.035], [3.045, 9.826, 7.478], [9.927, 9.384, 6.804], [4.532, 6.652, 9.868], [8.284, 3.799, 7.228], [2.389, 1.508, 9.938], [10.0, 7.997, 15.761], [10.483, 0.13, 5.931], [9.328, 6.584, 15.431], [7.74, 1.018, 5.813], [6.879, 6.454, 6.957], [4.402, 2.863, 5.973], [0.426, 1.409, 6.801], [10.37, 1.096, 10.635], [3.821, 6.833, 6.245], [3.861, 0.31, 5.202], [5.593, 3.494, 13.213], [4.28, 0.788, 15.71], [8.003, 7.577, 6.628], [0.567, 2.962, 7.192], [3.082, 6.84, 7.723], [0.964, 2.212, 10.149], [7.867, 2.301, 6.8], [8.279, 9.181, 8.825], [9.19, 0.723, 5.06], [6.716, 6.516, 8.576], [3.444, 5.372, 5.618], [4.472, 10.071, 8.252], [1.948, 3.514, 6.618], [9.32, 0.984, 12.916], [4.305, 10.352, 9.823], [2.856, 9.693, 5.848], [6.013, 8.685, 16.386], [8.476, 2.872, 11.17], [3.478, 5.82, 8.918], [6.609, 8.335, 10.568], [3.17, 1.504, 16.599], [8.104, 3.951, 8.819], [0.556, 2.949, 8.81], [3.469, 4.04, 6.568], [1.522, 8.017, 13.487], [7.447, 10.14, 6.595], [4.985, 6.437, 15.446], [5.004, 3.2, 11.761], [2.622, 10.291, 11.945], [2.169, 4.633, 11.298], [9.652, 5.386, 16.415], [3.98, 4.497, 8.073], [5.157, 0.792, 7.426], [2.233, 5.386, 9.861], [7.772, 0.349, 10.768], [3.426, 0.692, 10.887], [7.414, 4.981, 6.532], [7.989, 9.276, 10.399], [9.119, 8.718, 11.401], [9.052, 3.819, 17.517], [0.569, 8.676, 18.362], [7.668, 1.451, 19.882], [2.258, 2.72, 20.286], [7.159, 10.293, 18.828], [2.31, 5.449, 20.114], [0.232, 2.712, 18.216], [2.041, 0.246, 19.827], [7.334, 4.905, 17.932], [9.429, 7.878, 20.296], [2.283, 9.626, 23.986], [5.704, 2.334, 20.124], [2.281, 2.942, 22.461], [0.597, 9.61, 16.161], [5.78, 8.191, 22.466], [9.08, 9.218, 18.634], [4.031, 6.787, 21.98], [3.769, 2.241, 18.049], [9.282, 9.622, 23.991], [7.531, 9.309, 22.174], [2.28, 1.566, 23.933], [9.878, 5.332, 19.203], [2.505, 8.585, 16.399], [4.033, 0.276, 23.558], [2.574, 9.22, 18.548], [3.133, 6.674, 16.574], [2.281, 6.816, 23.936], [0.531, 9.309, 22.171], [0.534, 6.788, 21.98], [7.522, 2.439, 18.198], [0.531, 4.059, 22.168], [5.781, 2.942, 22.461], [7.532, 0.275, 23.559], [2.279, 4.374, 23.987], [7.53, 6.789, 21.98], [1.643, 6.287, 17.814], [4.03, 1.538, 21.977], [7.532, 5.526, 23.56], [0.534, 1.537, 21.975], [9.282, 2.942, 22.46], [9.216, 2.727, 20.394], [5.783, 4.37, 23.99], [4.083, 7.644, 18.24], [4.031, 5.526, 23.562], [7.533, 1.538, 21.976], [5.895, 8.775, 18.42], [0.532, 5.525, 23.558], [9.282, 6.812, 23.934], [0.444, 1.592, 19.864], [4.032, 4.06, 22.173], [5.505, 5.116, 19.815], [9.282, 8.192, 22.465], [9.434, 0.25, 19.899], [4.035, 9.312, 22.169], [9.281, 1.562, 23.929], [4.028, 4.961, 17.491], [2.282, 8.192, 22.464], [3.809, 1.348, 19.89], [0.532, 0.276, 23.557], [2.408, 8.042, 20.259], [4.052, 6.434, 19.959], [4.399, 10.182, 18.921], [5.781, 9.62, 23.995], [5.777, 3.192, 16.294], [9.282, 4.372, 23.988], [9.426, 10.337, 16.989], [5.746, 3.768, 18.186], [0.901, 0.109, 14.519], [0.674, 6.75, 19.671], [5.782, 1.56, 23.928], [7.532, 4.06, 22.171], [5.779, 6.811, 23.936], [0.459, 9.762, 12.463], [3.753, 9.515, 14.114], [7.681, 7.806, 18.264], [7.177, 1.165, 16.042], [2.506, 2.821, 15.866], [2.199, 5.85, 14.922], [2.054, 4.056, 18.3], [7.748, 6.162, 19.773], [2.023, 0.452, 17.186], [5.946, 8.253, 13.792], [1.562, 5.59, 12.417], [7.704, 6.81, 15.132], [8.956, 2.774, 15.893], [0.206, 2.506, 14.426], [7.76, 6.986, 12.544], [10.089, 6.194, 13.978], [5.723, 7.868, 20.28], [4.409, 4.106, 14.966]]}, "notes_on_the_results": {"known_limit": "Where our DFT code holds a lanthanide's 4f shell in the core, it uses pslibrary's PAW files with an added f projector. That projector was set by agreement with VASP, so a repeat in VASP isn't wholly independent. "}, "run_times": ["melt and quench of 2 cells with the learned potential PET-MAD, 64 runs (162 atoms): 2,085 to 5,682 s each on 4 vCPUs (AMD EPYC, Intel Xeon).", "r²SCAN relaxation in our DFT code, 128 runs (162 atoms): 158 to 825 s each on 16 vCPUs (AMD EPYC, Intel Xeon).", "HSE06 single point in our DFT code, 4 runs (162 atoms): 717 to 1,024 s each on 16 vCPUs (Intel Xeon)."]}